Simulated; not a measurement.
{"formula": "La3Y", "space_group": "C2/m", "property": "plasma frequency and Fermi velocity", "method": {"name": "r²SCAN", "program": "The DFT code and BoltzTraP2 26.3.1", "known_error": "In our tests on 28 metals, its plasma frequencies missed the measured ones by 13% in the median and were mostly too high, most of all in the magnets Fe and FeSn, at 1.7 and 2.6 times the measured."}, "notes": ["BoltzTraP2 interpolated the bands from 4147 irreducible k-points. The sums over the Fermi surface are at 300 K, without spin–orbit coupling. The plasma frequency is Drude's, unscreened. All electrons are taken to have one mean free path λ, which isn't calculated. Correlations that make electrons heavier are left out.", "These are the figures of the magnetic order that is given, and can change much with that order."], "caution": "The crystal's structure or ground state is in some doubt; see the notes after the results.", "structure": {"cell": {"a": 12.401, "b": 3.724, "c": 6.404, "beta": 99.93}, "sites": [["La", "2a", 0, 0, 0], ["La", "4i", 0.2494, 0, 0.7471], ["Y", "2d", 0, 0.5, 0.5]], "relaxed_in": "r²SCAN", "starting_structure": "a calculated one from the Alexandria database"}, "values": {"plasma_frequency_eV": 2.83, "rms_fermi_velocity_1e5_m_per_s": 2.93, "resistivity_times_mean_free_path_1e-16_ohm_m2": 19.3, "lowest_plasma_frequency_eV": 2.61, "highest_plasma_frequency_eV": 3.08, "resistivity_times_mean_free_path_along_best_axis_1e-16_ohm_m2": 16.6, "resistivity_times_mean_free_path_along_worst_axis_1e-16_ohm_m2": 22.5}, "ground_state": {"method": "r²SCAN", "program": "dft", "energy_above_hull_meV_per_atom": 19, "magnetic_order": "antiferromagnetic"}, "notes_on_the_results": {"notes": ["The plasma frequency is 3.08 eV along b, 2.77 at 19° from [101] and 2.61 at 17° from [10−1], with a root mean square of 2.83. On their own k-mesh, these sums have 1.30 states per eV and atom at the Fermi level.", "The resistivity times λ is 16.6 × 10⁻¹⁶ Ω m² along b, 19.9 at 21° from [101] and 22.5 at 15° from [10−1], with a harmonic mean of 19.3.", "The remaining notes are on the crystal's structure and ground state.", "Another structure of this formula, one built by analogy with a form of Nd₃Y, in space group P-6m2, lies 13 meV per atom below the crystal.", "DFT often gives a metal weak moments that the real one lacks, so this one's may not be real."]}, "run_times": {"this_property": ["r²SCAN single point with band energies, 13 runs (8 atoms, 768 k-points, spin-polarised): from 97 s (bands at 1,036 k-points) to 4.9 min (bands at 574 k-points) on 16 vCPUs, summing to 35 min.", "BoltzTraP2, band interpolation and Boltzmann transport, 4 runs (8 atoms, 20 bands): from 3 s (88 irreducible k-points) to 11 s (1,440 irreducible k-points) on 4 vCPUs (AMD EPYC), summing to 23 s.", "BoltzTraP2, band interpolation and Boltzmann transport (8 atoms, 20 bands, 4,147 irreducible k-points): 60 s on 32 vCPUs (AMD EPYC).", "Together these used 9.8 vCPU-hours."]}}